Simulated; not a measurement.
{"series": "on α-cristobalite SiO₂(101) with 4.9 single silanols per nm²: first Sn(iPr)(NMe₂)₃ binds at O–H and loses NMe₂ as HNMe₂; and in this step HY replaces the grafted group's NMe₂ with Y, releasing HNMe₂", "what_changes": "the molecule HY", "about": "These values are gathered from the members' own records, and the series may have further members that aren't given here. A pair of members is compared in the methods that have both. The methods disagree on it if two put it in opposite orders, each by more than any stated margin, and it's otherwise too close to tell if one is within that margin. Signs are counted likewise. A percentage is null where the mean size is within the margin. Agreement between methods doesn't show that they're right.", "quantities": [{"quantity": "the largest rise on the whole way from the reactants to the products, any desorption included, in eV", "methods_and_checks": ["Plane-wave PAW DFT on slabs in VASP 6.6.1, with no zero-point terms. A learned potential proposed the structures, r²SCAN+rVV10 converged them, and any other method is a single point on those. This sort of step missed our check against measurements. Against 4 measured apparent activation energies, of silanes with silica's OH and of water with Al–CH₃, with zero-point terms added, r²SCAN+rVV10 was off by 0.27 eV on average (31% of their mean size), and too low in 2. On the same structures the error was 0.26 eV (30%) in HSE06-D3(BJ), 0.28 eV (33%) in rev-vdW-DF2, 0.48 eV (56%) in RPBE. Of 5 differences over 0.3 eV between those cases, r²SCAN+rVV10 had the right sign in 3, and was off by 0.45 eV (55%) on average. One reference was measured in supercritical CO₂, and one is our slope through two measured rates. No barrier of a metal precursor, or on a nitride, was checked. As a rough test of energies, one molecule's ligand exchanges in r²SCAN+rVV10 released this share of a whole cycle's measured heat, which includes the film's condensation: 72% for Al₂O₃. These checks, and any counts of repeated searches, are from calculations in our DFT code, another code. On our DFT code's structures for 81 cases, VASP's barriers and energies differed from that code's by a mean 0.016 eV in r²SCAN+rVV10 (1.4% of their mean size), by 0.009 eV or less in HSE06-D3(BJ) and RPBE (under 1%), and by 0.031 eV in rev-vdW-DF2 (3%). In the 38 quickest of 64 cases that were repeated whole, r²SCAN+rVV10's values differed by a median 0.013 eV (1%). But three of those searches ended with another path or site, and had values up to fourfold, or 1.5 eV, apart. RPBE has no dispersion term, so can put a state that dispersion binds, as it does a large adsorbed molecule, far too high. The methods' agreement is therefore also counted without it. A value “on a cluster” is a hybrid's on the slab, corrected to the named method on a cluster that is cut from it, and so isn't independent of that hybrid's."], "members": [{"member": "H₂O", "r²SCAN+rVV10": 0.74, "CCSD(T) on a cluster": 0.6, "HSE06-D3(BJ)": 0.59, "rev-vdW-DF2": 0.65, "RPBE": 0.28, "ωB97M-V on a cluster": 0.58}, {"member": "NH₃", "note": "Its own record lists a doubt.", "r²SCAN+rVV10": 0.88, "CCSD(T) on a cluster": 0.88, "HSE06-D3(BJ)": 0.83, "rev-vdW-DF2": 0.87, "RPBE": 0.57, "ωB97M-V on a cluster": 0.85}], "agreement": {"margin": 0.03, "all methods but CCSD(T) on a cluster and RPBE and ωB97M-V on a cluster": {"on_each_member's_sign": {"agree": 2, "disagree": 0}, "on_each_pair's_order": {"agree": 1, "disagree": 0}}, "all methods": {"on_each_member's_sign": {"agree": 2, "disagree": 0}, "on_each_pair's_order": {"agree": 1, "disagree": 0}}, "HSE06-D3(BJ) against r²SCAN+rVV10": {"on_each_member's_sign": {"agree": 2, "disagree": 0}, "on_each_pair's_order": {"agree": 1, "disagree": 0}, "mean_difference": -0.1, "mean_absolute_difference_as_percent_of_the_mean_size": 12.3, "mean_absolute_difference_in_changes_between_members_as_percent_of_their_mean_size": 71.4}, "rev-vdW-DF2 against r²SCAN+rVV10": {"on_each_member's_sign": {"agree": 2, "disagree": 0}, "on_each_pair's_order": {"agree": 1, "disagree": 0}, "mean_difference": -0.05, "mean_absolute_difference_as_percent_of_the_mean_size": 6.2, "mean_absolute_difference_in_changes_between_members_as_percent_of_their_mean_size": 57.1}, "CCSD(T) on a cluster against r²SCAN+rVV10": {"on_each_member's_sign": {"agree": 2, "disagree": 0}, "on_each_pair's_order": {"agree": 1, "disagree": 0}, "mean_difference": -0.07, "mean_absolute_difference_as_percent_of_the_mean_size": 8.6, "mean_absolute_difference_in_changes_between_members_as_percent_of_their_mean_size": 100.0}, "RPBE against r²SCAN+rVV10": {"on_each_member's_sign": {"agree": 2, "disagree": 0}, "on_each_pair's_order": {"agree": 1, "disagree": 0}, "mean_difference": -0.385, "mean_absolute_difference_as_percent_of_the_mean_size": 47.5, "mean_absolute_difference_in_changes_between_members_as_percent_of_their_mean_size": 107.1}, "ωB97M-V on a cluster against r²SCAN+rVV10": {"on_each_member's_sign": {"agree": 2, "disagree": 0}, "on_each_pair's_order": {"agree": 1, "disagree": 0}, "mean_difference": -0.095, "mean_absolute_difference_as_percent_of_the_mean_size": 11.7, "mean_absolute_difference_in_changes_between_members_as_percent_of_their_mean_size": 92.9}}}, {"quantity": "the adsorption energy, in eV", "methods_and_checks": ["Plane-wave PAW DFT on slabs in VASP 6.6.1, with no zero-point terms. A learned potential proposed the structures, r²SCAN+rVV10 converged them, and any other method is a single point on those. This sort of step missed our check against measurements. Against 4 measured apparent activation energies, of silanes with silica's OH and of water with Al–CH₃, with zero-point terms added, r²SCAN+rVV10 was off by 0.27 eV on average (31% of their mean size), and too low in 2. On the same structures the error was 0.26 eV (30%) in HSE06-D3(BJ), 0.28 eV (33%) in rev-vdW-DF2, 0.48 eV (56%) in RPBE. Of 5 differences over 0.3 eV between those cases, r²SCAN+rVV10 had the right sign in 3, and was off by 0.45 eV (55%) on average. One reference was measured in supercritical CO₂, and one is our slope through two measured rates. No barrier of a metal precursor, or on a nitride, was checked. As a rough test of energies, one molecule's ligand exchanges in r²SCAN+rVV10 released this share of a whole cycle's measured heat, which includes the film's condensation: 72% for Al₂O₃. These checks, and any counts of repeated searches, are from calculations in our DFT code, another code. On our DFT code's structures for 81 cases, VASP's barriers and energies differed from that code's by a mean 0.016 eV in r²SCAN+rVV10 (1.4% of their mean size), by 0.009 eV or less in HSE06-D3(BJ) and RPBE (under 1%), and by 0.031 eV in rev-vdW-DF2 (3%). In the 38 quickest of 64 cases that were repeated whole, r²SCAN+rVV10's values differed by a median 0.013 eV (1%). But three of those searches ended with another path or site, and had values up to fourfold, or 1.5 eV, apart. RPBE has no dispersion term, so can put a state that dispersion binds, as it does a large adsorbed molecule, far too high. The methods' agreement is therefore also counted without it. A value “on a cluster” is a hybrid's on the slab, corrected to the named method on a cluster that is cut from it, and so isn't independent of that hybrid's."], "members": [{"member": "H₂O", "r²SCAN+rVV10": -0.71, "CCSD(T) on a cluster": -0.65, "HSE06-D3(BJ)": -0.68, "rev-vdW-DF2": -0.65, "RPBE": -0.33, "ωB97M-V on a cluster": -0.66}, {"member": "NH₃", "note": "Its own record lists a doubt.", "r²SCAN+rVV10": -0.67, "CCSD(T) on a cluster": -0.67, "HSE06-D3(BJ)": -0.67, "rev-vdW-DF2": -0.63, "RPBE": -0.31, "ωB97M-V on a cluster": -0.67}], "agreement": {"margin": 0.03, "all methods but CCSD(T) on a cluster and RPBE and ωB97M-V on a cluster": {"on_each_member's_sign": {"agree": 2, "disagree": 0}, "on_each_pair's_order": {"agree": 0, "disagree": 0, "too_close_to_tell": 1}}, "all methods": {"on_each_member's_sign": {"agree": 2, "disagree": 0}, "on_each_pair's_order": {"agree": 0, "disagree": 0, "too_close_to_tell": 1}}, "HSE06-D3(BJ) against r²SCAN+rVV10": {"on_each_member's_sign": {"agree": 2, "disagree": 0}, "on_each_pair's_order": {"agree": 0, "disagree": 0, "too_close_to_tell": 1}, "mean_difference": 0.015, "mean_absolute_difference_as_percent_of_the_mean_size": 2.2, "mean_absolute_difference_in_changes_between_members_as_percent_of_their_mean_size": 75.0}, "rev-vdW-DF2 against r²SCAN+rVV10": {"on_each_member's_sign": {"agree": 2, "disagree": 0}, "on_each_pair's_order": {"agree": 0, "disagree": 0, "too_close_to_tell": 1}, "mean_difference": 0.05, "mean_absolute_difference_as_percent_of_the_mean_size": 7.2, "mean_absolute_difference_in_changes_between_members_as_percent_of_their_mean_size": 50.0}, "CCSD(T) on a cluster against r²SCAN+rVV10": {"on_each_member's_sign": {"agree": 2, "disagree": 0}, "on_each_pair's_order": {"agree": 0, "disagree": 0, "too_close_to_tell": 1}, "mean_difference": 0.03, "mean_absolute_difference_as_percent_of_the_mean_size": 4.3, "mean_absolute_difference_in_changes_between_members_as_percent_of_their_mean_size": 150.0}, "RPBE against r²SCAN+rVV10": {"on_each_member's_sign": {"agree": 2, "disagree": 0}, "on_each_pair's_order": {"agree": 0, "disagree": 0, "too_close_to_tell": 1}, "mean_difference": 0.37, "mean_absolute_difference_as_percent_of_the_mean_size": 53.6, "mean_absolute_difference_in_changes_between_members_as_percent_of_their_mean_size": 50.0}, "ωB97M-V on a cluster against r²SCAN+rVV10": {"on_each_member's_sign": {"agree": 2, "disagree": 0}, "on_each_pair's_order": {"agree": 0, "disagree": 0, "too_close_to_tell": 1}, "mean_difference": 0.025, "mean_absolute_difference_as_percent_of_the_mean_size": 3.6, "mean_absolute_difference_in_changes_between_members_as_percent_of_their_mean_size": 125.0}}}, {"quantity": "the reaction energy, in eV", "methods_and_checks": ["Plane-wave PAW DFT on slabs in VASP 6.6.1, with no zero-point terms. A learned potential proposed the structures, r²SCAN+rVV10 converged them, and any other method is a single point on those. This sort of step missed our check against measurements. Against 4 measured apparent activation energies, of silanes with silica's OH and of water with Al–CH₃, with zero-point terms added, r²SCAN+rVV10 was off by 0.27 eV on average (31% of their mean size), and too low in 2. On the same structures the error was 0.26 eV (30%) in HSE06-D3(BJ), 0.28 eV (33%) in rev-vdW-DF2, 0.48 eV (56%) in RPBE. Of 5 differences over 0.3 eV between those cases, r²SCAN+rVV10 had the right sign in 3, and was off by 0.45 eV (55%) on average. One reference was measured in supercritical CO₂, and one is our slope through two measured rates. No barrier of a metal precursor, or on a nitride, was checked. As a rough test of energies, one molecule's ligand exchanges in r²SCAN+rVV10 released this share of a whole cycle's measured heat, which includes the film's condensation: 72% for Al₂O₃. These checks, and any counts of repeated searches, are from calculations in our DFT code, another code. On our DFT code's structures for 81 cases, VASP's barriers and energies differed from that code's by a mean 0.016 eV in r²SCAN+rVV10 (1.4% of their mean size), by 0.009 eV or less in HSE06-D3(BJ) and RPBE (under 1%), and by 0.031 eV in rev-vdW-DF2 (3%). In the 38 quickest of 64 cases that were repeated whole, r²SCAN+rVV10's values differed by a median 0.013 eV (1%). But three of those searches ended with another path or site, and had values up to fourfold, or 1.5 eV, apart. RPBE has no dispersion term, so can put a state that dispersion binds, as it does a large adsorbed molecule, far too high. The methods' agreement is therefore also counted without it. A value “on a cluster” is a hybrid's on the slab, corrected to the named method on a cluster that is cut from it, and so isn't independent of that hybrid's."], "members": [{"member": "H₂O", "r²SCAN+rVV10": -0.36, "HSE06-D3(BJ)": -0.29, "rev-vdW-DF2": -0.28, "RPBE": -0.79}, {"member": "NH₃", "note": "Its own record lists a doubt.", "r²SCAN+rVV10": -0.08, "HSE06-D3(BJ)": -0.11, "rev-vdW-DF2": -0.06, "RPBE": -0.45}], "agreement": {"margin": 0.03, "all methods but RPBE": {"on_each_member's_sign": {"agree": 2, "disagree": 0}, "on_each_pair's_order": {"agree": 1, "disagree": 0}}, "all methods": {"on_each_member's_sign": {"agree": 2, "disagree": 0}, "on_each_pair's_order": {"agree": 1, "disagree": 0}}, "HSE06-D3(BJ) against r²SCAN+rVV10": {"on_each_member's_sign": {"agree": 2, "disagree": 0}, "on_each_pair's_order": {"agree": 1, "disagree": 0}, "mean_difference": 0.02, "mean_absolute_difference_as_percent_of_the_mean_size": 22.7, "mean_absolute_difference_in_changes_between_members_as_percent_of_their_mean_size": 35.7}, "rev-vdW-DF2 against r²SCAN+rVV10": {"on_each_member's_sign": {"agree": 2, "disagree": 0}, "on_each_pair's_order": {"agree": 1, "disagree": 0}, "mean_difference": 0.05, "mean_absolute_difference_as_percent_of_the_mean_size": 22.7, "mean_absolute_difference_in_changes_between_members_as_percent_of_their_mean_size": 21.4}, "RPBE against r²SCAN+rVV10": {"on_each_member's_sign": {"agree": 2, "disagree": 0}, "on_each_pair's_order": {"agree": 1, "disagree": 0}, "mean_difference": -0.4, "mean_absolute_difference_as_percent_of_the_mean_size": 181.8, "mean_absolute_difference_in_changes_between_members_as_percent_of_their_mean_size": 21.4}}}]}